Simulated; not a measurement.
{"formula": "C13H8Co2MoO7", "space_group": "P-1", "property": "band gap", "method": {"name": "HSE06, without phonons or spin–orbit coupling, but for the values that name the coupling", "program": "dft", "known_error": ""}, "notes": ["If this gap lies between the filled and the empty d levels of Co, HSE06 may overstate it, since in pyrite it sets such levels over 1 eV farther apart than GW does (Zhang and Jiang, 2021, Front. Chem. 9, 747972).", "Coordinates of k are in the reciprocal axes of the conventional cell."], "structure": {"cell": {"a": 9.149, "b": 9.423, "c": 9.841, "alpha": 111.17, "beta": 116.45, "gamma": 96.85}, "sites": [["Co", "2i", 0.0581, 0.0227, 0.3015], ["Co", "2i", 0.1859, 0.1986, 0.7767], ["Mo", "2i", 0.0914, 0.9033, 0.5244], ["H", "2i", 0.0156, 0.5406, 0.4077], ["H", "2i", 0.1664, 0.7286, 0.7492], ["H", "2i", 0.2028, 0.6687, 0.3066], ["H", "2i", 0.4336, 0.9754, 0.8503], ["H", "2i", 0.4534, 0.9402, 0.5776], ["H", "2i", 0.4702, 0.6133, 0.684], ["H", "2i", 0.403, 0.4758, 0.1944], ["H", "2i", 0.5365, 0.4525, 0.5895], ["C", "2i", 0.0973, 0.1835, 0.2602], ["C", "2i", 0.1273, 0.6492, 0.4882], ["C", "2i", 0.1644, 0.9131, 0.2135], ["C", "2i", 0.137, 0.3715, 0.8581], ["C", "2i", 0.1792, 0.1303, 0.5576], ["C", "2i", 0.1691, 0.0789, 0.8889], ["C", "2i", 0.2039, 0.7492, 0.6666], ["C", "2i", 0.224, 0.7178, 0.4338], ["C", "2i", 0.3428, 0.2439, 0.6072], ["C", "2i", 0.3467, 0.8797, 0.7211], ["C", "2i", 0.3596, 0.8598, 0.5777], ["C", "2i", 0.41, 0.2787, 0.9207], ["C", "2i", 0.4956, 0.5024, 0.6795], ["O", "2i", 0.121, 0.2869, 0.229], ["O", "2i", 0.1122, 0.4863, 0.9225], ["O", "2i", 0.2258, 0.8398, 0.1478], ["O", "2i", 0.2553, 0.0712, 0.0155], ["O", "2i", 0.335, 0.3916, 0.6259], ["O", "2i", 0.4434, 0.6711, 0.9843], ["O", "2i", 0.4742, 0.2111, 0.6337]], "relaxed_in": "r²SCAN+rVV10", "starting_structure": "a measured one from the Crystallography Open Database"}, "values": {"band_gap_eV": 2.38, "gap_type": "direct", "valence_top_at": "Γ", "conduction_bottom_at": "Γ", "least_direct_gap_eV": 2.38, "band_gap_with_spin_orbit_eV": 2.38}, "ground_state": {"method": "r²SCAN+rVV10", "program": "dft", "energy_above_hull_meV_per_atom": 343, "band_gap_eV": 1.58, "magnetic_order": "none"}, "notes_on_the_results": {"notes": ["The valence bands are as high at the zone-boundary point k = (0.5, −0.5, 0), to within 0.01 eV.", "Spin–orbit coupling doesn't change the gap in r²SCAN on this structure, and so is taken not to change HSE06's.", "The remaining notes are on the crystal's structure and ground state.", "Its volume ends 6% smaller than in the measured structure from which it began. The calculation leaves out thermal and zero-point expansion."]}, "run_times": {"this_property": ["HSE06 single point with band energies (62 atoms, 18 k-points, bands at 7 k-points): 90 s on 32 vCPUs (Intel Xeon).", "r²SCAN single point, 2 runs (62 atoms): 22 s (3×3×3 k-mesh) and 55 s (4×4×4 k-mesh) on 16 vCPUs (Intel Xeon).", "r²SCAN single point with band energies, 2 runs (62 atoms, 3×3×3 k-mesh): 64 s (bands at 69 k-points) and 80 s (bands at 96 k-points) on 16 vCPUs (Intel Xeon).", "r²SCAN+SOC single point with band energies (62 atoms, 3×3×3 k-mesh, with a search for the band edges over many further k-points): 81 s on 16 vCPUs (Intel Xeon).", "Together these used 2.1 vCPU-hours.", "Of these, the runs added for a study of the band edges with spin–orbit coupling (methods run: r²SCAN, r²SCAN+SOC) used 81 vCPU-minutes.", "A calculation may also rest on runs that weren't added for it."]}}